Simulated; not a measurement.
{"formula": "GdMnO3", "space_group": "Pnma", "property": "lattice thermal conductivity", "of": {"temperature_K": 600}, "method": {"name": "the phonons' Boltzmann equation with three-phonon, four-phonon and isotope scattering but none by spins, and wave-like tunnelling between branches, on forces from r²SCAN+U", "program": "The DFT code, phono3py 4.13 and FourPhonon 1.3, with our own scripts for the force constants", "known_error": "In our test of r²SCAN near 300 K on 7 crystals with such strongly damped phonons, it was typically a factor of 1.4 from the measured value, and mostly too low. None of those was a metal or a magnet, or held hydrogen."}, "notes": ["The conductivity is a mean over directions, for the perfect lattice as it is at 0 K, whether or not that survives to this temperature.", "The force constants were fitted to the forces in 70 randomly displaced supercells, with Born charges found by perturbation theory with PBEsol+U, on the crystal as relaxed in that, with a U of 3.9 eV on Mn.", "The forces are those of the ferrimagnetic state that was calculated, at 0 K. Heat that the spins carry is left out, and so is their scattering of phonons. That scattering would lower the lattice's part, above all where the spins are disordered. In our test at 300 K, MnF₂, MnO and MnTe, and NiO and Fe₂O₃ with a U, came out at 0.7 to 1.4 times their measured conductivities, but Cr₂O₃ at 3.4 times.", "The strongest bonds set the cubic forces' share, which says little of a loosely held atom.", "The carriers' medians are weighted by the heat that each mode carries, and that of the free path needn't be the product of the other two. These medians follow whichever modes still carry the heat, so more scattering can raise them.", "Branches are counted from the lowest at each wavevector.", "The phonons' mesh has 315 wavevectors, and a listed mode's share of the heat is that of all its equivalent wavevectors together. The modes nearest Γ also stand for the longer waves that the mesh misses, so their shares, and those of the lowest frequencies, depend on the mesh.", "Tunnelling between branches is in the conductivity, and is left out of the shares of the heat and of the medians.", "The heat capacity and the diffusivity too are the vibrations' alone.", "Wavevectors q are in the reciprocal axes of the conventional cell.", "The remaining notes are on the crystal's structure and ground state.", "In our tests on oxides, the gap in r²SCAN with a U missed measured ones by 0.5 eV on average, and was about as often too wide as too narrow.", "r²SCAN+U can choose the wrong magnetic order, or give one to a crystal that really has none."], "caution": "Some of these results are doubtful; see the notes after them.", "values": {"conductivity_W_per_m_K": 3.1, "conductivity_by_axis_W_per_m_K": {"a": 2.6, "b": 3.6, "c": 3.0}, "isotopically_pure_conductivity_W_per_m_K": 3.1, "conductivity_in_100_nm_grains_W_per_m_K": 2.6, "conductivity_by_axis_within_one_100_nm_grain_W_per_m_K": {"a": 2.2, "b": 3.1, "c": 2.4}, "frequency_below_which_heat_is_carried_in_100_nm_grains_cm-1": {"50%": 74, "90%": 427}, "percent_of_heat_by_the_lowest_three_branches_in_100_nm_grains": 58, "lattice_thermal_diffusivity_mm2_per_s": 0.92, "isochoric_heat_capacity_MJ_per_m3_K": 3.34, "heat_carriers": {"median_free_path_nm": 15, "median_speed_km_per_s": 2.7, "median_lifetime_ps": 4.5, "percent_of_heat_capacity_that_carries_half_the_heat": 0.72}, "frequency_below_which_heat_is_carried_cm-1": {"50%": 67, "90%": 388}, "percent_of_heat_by_frequency_cm-1": {"0 to 50": 33, "50 to 100": 37, "100 to 150": 7, "150 to 200": 3, "200 to 250": 3, "250 to 300": 2, "300 to 350": 2, "350 to 400": 4, "400 to 450": 2, "450 to 500": 2, "over 500": 5}, "percent_of_heat_by_branch": {"1": 20, "2": 24, "3": 22, "4": 2, "5": 2, "6": 1, "7 to 60": 29}, "modes_that_carry_the_most_heat": [{"branch": 3, "at": "q = (0, 0, 1/9)", "equivalent_wavevectors": 2, "frequency_cm-1": 41, "speed_km_per_s": 5.7, "lifetime_ps": 24, "percent_of_heat": 5.3}, {"branch": 2, "at": "q = (1/7, 0, 0)", "equivalent_wavevectors": 2, "frequency_cm-1": 29, "speed_km_per_s": 3.5, "lifetime_ps": 26, "percent_of_heat": 2.7}, {"branch": 3, "at": "q = (1/7, 1/5, 0)", "equivalent_wavevectors": 4, "frequency_cm-1": 73, "speed_km_per_s": 5.3, "lifetime_ps": 6.3, "percent_of_heat": 2.6}, {"branch": 1, "at": "q = (1/7, 0, 1/9)", "equivalent_wavevectors": 4, "frequency_cm-1": 31, "speed_km_per_s": 2.8, "lifetime_ps": 24, "percent_of_heat": 2.6}, {"branch": 2, "at": "q = (1/7, 1/5, 1/9)", "equivalent_wavevectors": 8, "frequency_cm-1": 45, "speed_km_per_s": 2.9, "lifetime_ps": 11, "percent_of_heat": 2.5}, {"branch": 3, "at": "q = (0, 1/5, 0)", "equivalent_wavevectors": 2, "frequency_cm-1": 55, "speed_km_per_s": 5.7, "lifetime_ps": 7.6, "percent_of_heat": 2.4}, {"branch": 3, "at": "q = (0, 1/5, 1/9)", "equivalent_wavevectors": 4, "frequency_cm-1": 68, "speed_km_per_s": 5.5, "lifetime_ps": 5.0, "percent_of_heat": 2.3}, {"branch": 3, "at": "q = (1/7, 0, 1/9)", "equivalent_wavevectors": 4, "frequency_cm-1": 59, "speed_km_per_s": 5.2, "lifetime_ps": 6.1, "percent_of_heat": 2.3}], "heat_capacity_weighted_anharmonic_linewidth_percent_of_frequency": 4.2, "cubic_forces_at_classical_thermal_displacements_percent_of_harmonic": 21, "four_phonon_percent_of_heat_carrying_phonons_scattering": 11, "tunnelling_percent_of_conductivity": 20}, "structure": {"cell": {"a": 5.855, "b": 7.462, "c": 5.339}, "sites": [["Gd", "4c", 0.079, 0.25, 0.4832], ["Mn", "4a", 0, 0, 0], ["O", "4c", 0.4665, 0.25, 0.6061], ["O", "8d", 0.176, 0.5513, 0.7061]], "relaxed_in": "r²SCAN+U (U = 1.7 eV on Mn)", "starting_structure": "a measured one from the Crystallography Open Database"}, "ground_state": {"method": "r²SCAN+U", "program": "dft", "energy_above_hull_meV_per_atom": 0, "magnetic_order": "ferrimagnetic"}, "notes_on_the_results": {"notes": ["The conductivity would be 10% higher without four-phonon scattering, and unchanged in the relaxation-time approximation.", "Our own correction for the longest sound waves, which phono3py's mesh samples poorly, gives 12% of the conductivity.", "The grains' walls are taken to scatter every phonon. The conductivity in grains includes 0.61 W/(m K) of tunnelling, which was calculated again with the walls' scattering added to the modes' widths. The values by axis within one grain include tunnelling.", "Tunnelling isn't calculated again for the mean values without four-phonon scattering and with one isotope of each element, but is held at 0.61 W/(m K).", "By the fitted force constants, the lowest optical mode at Γ is 82 cm⁻¹, moving the atoms mostly along b, with 86% of its kinetic energy on Gd and 11% on Mn; and the lowest mode of the waves that double the cell, at q = (1/2, 0, 1/2), is 71 cm⁻¹, with 82% of its kinetic energy on Gd and 11% on Mn. A mode can be low because its atoms are heavy, so these shares needn't show which atom is held most loosely.", "At 600 K its phonons are strongly damped. Heat then also shifts their frequencies, which is left out, and can change the value by a third or more.", "A separate calculation of its harmonic spectrum, by frozen waves, found no imaginary mode at its own wavevectors."]}, "run_times": {"this_property": ["Drawing of randomly displaced supercells: 3 s on 4 vCPUs (AMD EPYC).", "r²SCAN+U single point, 74 runs (spin-polarised): from 44 s (60 atoms, 3×3×3 k-mesh) to 16 min (100 atoms, 48 k-points) on 16 vCPUs, summing to 3.8 h.", "PBEsol+U single point, 5 runs (20 atoms, spin-polarised): from 13 s (24 k-points, light settings) to 42 s (160 k-points) on 4 vCPUs (Intel Xeon), summing to 1.9 min.", "PBEsol+U single point (20 atoms, 192 k-points, spin-polarised): 23 s on 16 vCPUs (AMD EPYC).", "PBEsol+U search for the lowest filling of the orbitals, 2 runs (20 atoms, 18 k-points, spin-polarised, light settings): 17 to 24 s each on 4 vCPUs (Intel Xeon).", "PBEsol+U relaxation (20 atoms, 72 k-points, spin-polarised, 7 steps): 28 s on 16 vCPUs (Intel Xeon).", "PBEsol+U single point with band energies, 2 runs (20 atoms, 160 k-points, spin-polarised): 27 s (bands at 126 k-points) and 27 s (bands at 9 k-points) on 16 vCPUs (Intel Xeon).", "PBEsol+U DFPT permittivity and Born charges with their ground state (20 atoms, 160 k-points, further k-points of its own for the field's response, spin-polarised): 84 s on 16 vCPUs (AMD EPYC).", "phono3py and FourPhonon, phonon Boltzmann transport with three-phonon scattering and randomly sampled four-phonon processes, after a fit of force constants to given forces (20 atoms, 315 three-phonon q-points): 5.8 min on 16 vCPUs (AMD EPYC).", "Together these used 63 vCPU-hours."]}}